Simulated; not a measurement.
{"formula": "AgIn8Ga2", "space_group": "Immm", "property": "plasma frequency and Fermi velocity", "method": {"name": "r²SCAN", "program": "The DFT code and BoltzTraP2 26.3.1", "known_error": "In our tests on 28 metals, its plasma frequencies missed the measured ones by 13% in the median and were mostly too high, most of all in the magnets Fe and FeSn, at 1.7 and 2.6 times the measured."}, "notes": ["BoltzTraP2 interpolated the bands from 6581 irreducible k-points. The sums over the Fermi surface are at 300 K, without spin–orbit coupling. The plasma frequency is Drude's, unscreened. All electrons are taken to have one mean free path λ, which isn't calculated. Correlations that make electrons heavier are left out."], "structure": {"cell": {"a": 4.527, "b": 8.701, "c": 13.547}, "sites": [["Ag", "2a", 0, 0, 0], ["In", "4h", 0, 0.1871, 0.5], ["In", "4j", 0.5, 0, 0.1412], ["In", "8l", 0, 0.2698, 0.1597], ["Ga", "4i", 0, 0, 0.3108]], "relaxed_in": "r²SCAN", "starting_structure": "a calculated one from the Alexandria database"}, "values": {"plasma_frequency_eV": 7.51, "rms_fermi_velocity_1e5_m_per_s": 11.1, "resistivity_times_mean_free_path_1e-16_ohm_m2": 10.0, "lowest_plasma_frequency_eV": 7.41, "highest_plasma_frequency_eV": 7.69, "resistivity_times_mean_free_path_along_best_axis_1e-16_ohm_m2": 9.52, "resistivity_times_mean_free_path_along_worst_axis_1e-16_ohm_m2": 10.4}, "ground_state": {"method": "r²SCAN", "program": "dft", "energy_above_hull_meV_per_atom": 86, "magnetic_order": "none"}, "notes_on_the_results": {"notes": ["The plasma frequency is 7.69 eV along c, 7.44 along a and 7.41 along b, with a root mean square of 7.51. On their own k-mesh, these sums have 0.43 states per eV and atom at the Fermi level.", "The resistivity times λ is 9.52 × 10⁻¹⁶ Ω m² along c, 10.2 along a and 10.4 along b, with a harmonic mean of 10.0."]}, "run_times": {"this_property": ["r²SCAN single point with band energies, 15 runs (11 atoms, 189 k-points): from 8 s (bands at 58 k-points) to 75 s (bands at 1,645 k-points) on 16 vCPUs (AMD EPYC), summing to 9.9 min.", "BoltzTraP2, band interpolation and Boltzmann transport, 5 runs (11 atoms, 8 bands): from 11 s (58 irreducible k-points) to 36 s (2,349 irreducible k-points) on 4 vCPUs (AMD EPYC), summing to 91 s.", "BoltzTraP2, band interpolation and Boltzmann transport (11 atoms, 8 bands, 6,581 irreducible k-points): 3.1 min on 32 vCPUs (AMD EPYC).", "Together these used 4.4 vCPU-hours."]}}